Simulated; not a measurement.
{"formula": "Li2ZrTeO6", "space_group": "R3", "property": "elastic stiffness", "method": {"name": "r²SCAN, from the stresses under strains of about 1% with the atoms relaxed, at 0 K", "program": "dft", "known_error": "In our tests of r²SCAN on semiconductors and insulators without moments, the bulk modulus was typically 6% from the measured one (167 crystals), and the shear modulus 4%, mostly too high (57)."}, "notes": ["The constants are the independent ones, in Voigt's notation, with x along a and y in the plane of a and b.", "The first three moduli are a polycrystal's, as Hill's means of Reuss's and Voigt's bounds, and they give the sound speeds and the Debye temperature. The hydrostatic bulk modulus is a single crystal's, in the limit of zero pressure. The minimum conductivity is Cahill's estimate of what vibrations alone would carry in the same solid fully disordered, at high temperature, and isn't the crystal's.", "An elastically stable crystal can still have unstable vibrations.", "The values leave out spin–orbit coupling.", "The remaining notes are on the crystal's structure and ground state.", "The gap in r²SCAN is typically 20 to 30% too narrow, by our tests."], "caution": "The crystal's structure or ground state is in some doubt; see the notes after the results.", "values": {"bulk_modulus_GPa": 134, "shear_modulus_GPa": 97.3, "young_modulus_GPa": 235, "poisson_ratio": 0.21, "elastically_stable": true, "elastic_constants_GPa": {"C11": 247, "C12": 49.2, "C13": 91.7, "C33": 255, "C44": 120, "C14": -27.8, "C15": 13.7}, "density_g_per_cm3": 5.1, "hydrostatic_bulk_modulus_GPa": 133, "bulk_modulus_bounds_GPa": [133, 135], "shear_modulus_bounds_GPa": [92.6, 102], "universal_anisotropy_index": 0.52, "bulk_over_shear_modulus": 1.38, "young_moduli_along_x_y_z_GPa": [203, 203, 199], "linear_compressibilities_along_x_y_z_per_TPa": [2.79, 2.79, 1.91], "longitudinal_sound_speed_km_per_s": 7.2, "transverse_sound_speed_km_per_s": 4.37, "mean_sound_speed_km_per_s": 4.83, "debye_temperature_K": 652, "minimum_lattice_thermal_conductivity_W_per_m_K": 1.8}, "structure": {"cell": {"a": 5.167, "c": 13.898}, "sites": [["Li", "3a", 0, 0, 0], ["Li", "3a", 0, 0, 0.5111], ["Zr", "3a", 0, 0, 0.7254], ["Te", "3a", 0, 0, 0.2211], ["O", "9b", 0.0359, 0.7083, 0.2951], ["O", "9b", 0.048, 0.3608, 0.8025]], "relaxed_in": "r²SCAN", "starting_structure": "a measured one from the Crystallography Open Database"}, "ground_state": {"method": "r²SCAN", "program": "dft", "energy_above_hull_meV_per_atom": 0, "magnetic_order": "none"}, "notes_on_the_results": {"notes": ["The remaining notes are on the crystal's structure and ground state.", "The crystal's relaxation moved far from the starting structure."]}, "run_times": {"this_property": ["r²SCAN relaxation in a fixed cell for the elastic constants, 5 runs (10 atoms, 6×6×6 k-mesh): from 18 s to 2.6 min (both of those: 5 steps) on 4 vCPUs, summing to 5.4 min."]}}